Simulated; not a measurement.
{"formula": "RbZnAuS2", "space_group": "Cmme", "property": "relaxed structure and formation energy", "method": {"name": "r²SCAN+rVV10", "program": "dft"}, "notes": ["A learned potential took the relaxation's first steps, and DFT finished it. No distortion of lower symmetry was looked for, except any that an order of spins or orbitals brings, so the crystal may be unstable against one.", "The values with spin–orbit coupling rest on a further run, with no atom moved. All the others leave it out.", "The hull is built from a list of measured and predicted phases of these elements, in the same method. Most of those were relaxed by a learned potential and then loosely by DFT, which in a few left the potential's cell as it was.", "In our tests the cohesive energies of 22 transition metals missed by 0.4 eV per atom on average, and a compound carries its elements' errors in proportion.", "The formation energy is relative to bcc Rb, hcp Zn, fcc Au and orthorhombic S₈.", "Our list of phases has no other structure of this formula, so none was compared.", "The gap in r²SCAN+rVV10 is typically 20 to 30% too narrow, by our tests.", "With spin–orbit coupling a gap in r²SCAN+rVV10 is usually too narrow, so it needn't be nearer the real one than the gap without."], "structure": {"cell": {"a": 6.005, "b": 12.956, "c": 6.262}, "sites": [["Rb", "4g", 0, 0.25, 0.2606], ["Zn", "4a", 0.25, 0, 0], ["Au", "4d", 0, 0, 0.5], ["S", "8m", 0, 0.1044, 0.8023]], "relaxed_in": "r²SCAN+rVV10", "before_relaxation": {"source": "a calculated one, made by putting other elements into a structure from the Materials Project or the Crystallography Open Database and relaxing it with the learned potential PET-OMat", "space_group": "Cmme", "cell": {"a": 6.196, "b": 13.392, "c": 6.363}, "sites": [["Rb", "4g", 0, 0.25, 0.2529], ["Zn", "4a", 0.25, 0, 0], ["Au", "4d", 0, 0, 0.5], ["S", "8m", 0, 0.0995, 0.8024]]}}, "values": {"formation_energy_eV_per_atom": -0.891, "energy_above_hull_meV_per_atom": 9, "cohesive_energy_eV_per_atom": 3.39, "band_gap_eV": 2.05, "gap_is_direct": false, "least_direct_gap_eV": 2.11, "density_g_per_cm3": 5.62, "volume_Å3_per_atom": 24.36, "magnetic_order": "none", "formation_energy_with_spin_orbit_eV_per_atom": -0.885, "band_gap_with_spin_orbit_eV": 1.86, "least_direct_gap_with_spin_orbit_eV": 1.92, "dimensions_of_bonding": 3, "is_polar": false, "nearest_neighbours_Å": {"Au–S": 2.33, "Zn–S": 2.37, "Rb–S": 3.43}, "neighbours": {"Rb": "8 S (2 at 3.43, 4 at 3.57 and 2 at 3.88 Å) and 2 Au at 3.57 Å [distorted RbS₈ cube; 2 more S at 4.61 Å]", "Zn": "4 S at 2.37 Å [ZnS₄ tetrahedron, angles 101 to 117°]", "Au": "2 S at 2.33 Å (180° apart) and 2 Au at 3.00 Å", "S": "1 Au at 2.33 Å, 2 Zn at 2.37 Å and 4 Rb (1 at 3.43, 2 at 3.57 and 1 at 3.88 Å)"}, "shortest_distances_of_other_pairs_Å": {"Zn–Zn": 3.0, "Zn–Au": 3.47, "Rb–Zn": 3.93}, "lowest_mixture_of_other_formulas": [{"formula": "RbAuS", "space_group": "Cmcm", "share_of_atoms": 0.6, "formation_energy_eV_per_atom": -0.852, "structure_is_from": "the Materials Project"}, {"formula": "ZnS", "space_group": "F-43m", "share_of_atoms": 0.4, "formation_energy_eV_per_atom": -0.973, "structure_is_from": "the Materials Project"}], "energy_above_that_mixture_meV_per_atom": 9}, "notes_on_the_results": {"notes": ["Through its 4 S, Zn shares edges with 2 Zn. That count leaves out Rb and Au.", "No moments survive from a start with parallel spins.", "The band gap is indirect, from Γ to the zone-boundary point k = (0, 1, 0). The least direct gap lies at the zone-boundary point k = (0, 1, 0). Here k is in the reciprocal axes of the conventional cell."], "on_the_method": {"known_error": "On compounds with a large volume per atom in our tests, it missed measured formation enthalpies by 0.06 eV per atom and volumes by 1.7% on average. Its competing phases and elements may have used any of our builds. Put on one zero, their energies agreed within 0.13 meV per atom in nine of ten, but about one magnetic run in fifty ended in another state."}}, "run_times": {"relaxation_and_ground_state": ["r²SCAN+rVV10 single point, 3 runs (10 atoms): from 6 s (36 k-points, spin-polarised) to 12 s (36 k-points) on 4 vCPUs, summing to 30 s.", "r²SCAN+rVV10 relaxation (10 atoms, 36 k-points, 6 steps): 18 s on 4 vCPUs (Intel Xeon Platinum 8488C).", "r²SCAN+rVV10 single point with band energies, 2 runs (10 atoms, 36 k-points): 8 s (bands at 18 k-points) and 14 s (bands at 66 k-points) on 4 vCPUs.", "r²SCAN+rVV10+SOC single point with band energies, 2 runs (10 atoms, 36 k-points): 26 s (bands at 10 k-points) and 50 s (with a search for the band edges over many further k-points) on 4 vCPUs (Intel Xeon).", "Together these used 9.7 vCPU-minutes."]}}